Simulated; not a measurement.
{"formula": "Hf3ZrO8", "space_group": "P1", "property": "point defect", "of": {"defect": "interstitial Hf"}, "method": {"name": "r²SCAN supercell at one k-point, searched from several starting structures in PBEsol, corrected for its size, and set against HSE06's band edges", "program": "VASP 6.6.1, with our DFT code for the band edges and the permittivity, and pydefect 0.10.1 for the correction", "known_error": "This sort of defect wasn't checked systematically, but donors' levels deeper than 0.1 eV were 0.4 eV from measured ones on average, and anion vacancies' 0.6 eV; formation energies were 0.5 eV off for Schottky and Frenkel pairs, nearly all in halides, and a like calculation of neutral oxygen vacancies was 0.8 eV off."}, "notes": ["Charges from +4 to 0 were calculated, in a supercell of 96 atoms whose images lie 10.5 Å apart. There, at one mean-value k-point, away from Γ, VASP relaxed eleven defect structures with PBEsol, and then, with r²SCAN, the best at each charge that the defect held. A relaxation stops, often at its first step in the second functional, once it is predicted to gain under 4 meV more in the first or 8 meV in the second, and that gain is counted. One that runs out of steps may have up to 50 meV left. The size correction (after Kumagai and Oba) uses a static permittivity of 20 to 25 by axis.", "The remaining notes are on the crystal's structure and ground state.", "The gap in r²SCAN is typically 20 to 30% too narrow, by our tests."], "caution": "Some of these results are doubtful; see the notes after them.", "structure": {"cell": {"a": 5.041, "b": 5.069, "c": 5.256, "alpha": 90.09, "beta": 90.01, "gamma": 90.15}, "sites": [["Hf", "1a", 0, 0, 0], ["Hf", "1a", 0, 0.5007, 0.4353], ["Hf", "1a", 0.5346, 0.5004, 0.9356], ["Zr", "1a", 0.5329, 0.0008, 0.4989], ["O", "1a", 0.1954, 0.1417, 0.3358], ["O", "1a", 0.2008, 0.6429, 0.1035], ["O", "1a", 0.3369, 0.1406, 0.8374], ["O", "1a", 0.3373, 0.6371, 0.6027], ["O", "1a", 0.7301, 0.2514, 0.1981], ["O", "1a", 0.7312, 0.7498, 0.2353], ["O", "1a", 0.8069, 0.2504, 0.7001], ["O", "1a", 0.8076, 0.7491, 0.7367]], "relaxed_in": "r²SCAN", "starting_structure": "an ordered model of a disordered alloy, made by putting other elements into a structure from the Materials Project or the Crystallography Open Database and relaxing it with the learned potential PET-OMat"}, "values": {"host_band_gap_eV": 5.78, "stable_charges": [4, 3, 0], "further_charges_may_be_stable": true, "transition_levels": [{"charges": "+4/+3", "above_valence_band_eV": 4.02, "below_conduction_band_eV": 1.76}, {"charges": "+3/0", "above_valence_band_eV": 4.21, "below_conduction_band_eV": 1.57}], "formation_energy_with_fermi_level_at_valence_band_top_eV": {"+4": -10.18, "+3": -6.16, "+2": -1.87, "+1": 2.3, "0": 6.47}, "formation_energy_with_fermi_level_in_mid_gap_eV": 1.38, "growth_for_these_energies": {"favours_the_defect": "most", "chemical_potentials_from_elements_at_0_K_eV": {"Hf": -0.57}, "in_equilibrium_with": ["the phases into which the crystal would decompose, in its place", "solid HfO₂ from the Materials Project", "solid ZrO (structure by analogy)"]}, "opposite_growth": {"chemical_potentials_from_elements_at_0_K_eV": {"Hf": -9.21}, "in_equilibrium_with": ["the phases into which the crystal would decompose, in its place", "O₂ gas at 1000 K and 1 bar", "solid ZrO₂ from the Materials Project"], "adds_to_formation_energy_eV": 8.63}, "unpaired_electrons": {"+4": 0, "+3": 1, "0": 0}, "capture_of_a_carrier": {"charge_before": 3, "captures": "hole", "zero_phonon_line_eV": 4.02, "relaxation_energy_eV": 1.15, "mean_phonon_energy_meV": 65, "huang_rhys_factor": 17.7, "classical_barrier_to_nonradiative_capture_eV": 1.8, "emission_peak_if_radiative_eV": 2.88, "emission_width_at_300_K_eV": 0.7}}, "ground_state": {"method": "r²SCAN", "program": "our DFT code", "energy_above_hull_meV_per_atom": 20, "magnetic_order": "none"}, "repeats": [{"of": "the study of a defect", "report": ["With r²SCAN, our DFT code recomputed the charge states that are stable or nearly so, on VASP's structures, with its own PAW files and elemental energies. The conditions of growth, the permittivity and HSE06's shift of the band edges weren't recomputed. Our DFT code's orbitals weren't examined, so VASP's runs decide which states count, and which of them move with a band edge. VASP's values are in brackets. Counting from the valence-band top, it has (+4/+3) at 4.01 eV; (+3/+2) at 4.07 eV; (+2/+1) at 4.12 eV; (+1/0) at 4.16 eV, where VASP has (+4/+3) at 4.02 eV; (+3/0) at 4.21 eV. The defect's formation energy in mid-gap is 1.91 eV (1.38 eV), and its cost there from its element is 1.34 eV (0.81 eV), and its emission peaks at 2.91 eV (2.88 eV). The band is 0.68 eV wide (0.70 eV) at 300 K, but that keeps the phonons' energy from VASP's forces. The light is that of the transition that was picked from VASP's levels, and its relaxation is 1.09 eV (1.15 eV).", "VASP finds no acceptor level, and the states that our DFT code repeated give none."], "run_times": {"this_calculation": ["Our DFT code, r²SCAN single point, 7 runs (1 k-point): from 29 s (96 atoms) to 96 s (97 atoms, spin-polarised, charged cell) on 4 vCPUs (AMD EPYC), summing to 6.6 min.", "pydefect, finite-size charge corrections, 5 runs: 2 to 3 s each on 4 vCPUs (AMD EPYC), summing to 11 s.", "Our DFT code, r²SCAN single point with band energies (12 atoms, 128 k-points, bands at 26 k-points): 20 s on 4 vCPUs (AMD EPYC).", "Together these used 28 vCPU-minutes."]}}], "notes_on_the_results": {"notes": ["Aligned by the mean electrostatic potential, HSE06's valence-band top lies 0.72 eV below r²SCAN's, and its conduction-band bottom 0.43 eV above r²SCAN's, whose gap is 4.63 eV with the supercell's settings. These values leave out spin–orbit coupling, which narrows the ground state's gap by 0.03 eV. Unless it is said below, a deep level stays put while those edges move, so its depth changes by that edge's shift.", "The level (+3/0) takes more than one electron at once, but there the charge +2 lies 0.08 eV higher and +1 lies 0.04 eV higher, so near that a negative U isn't shown.", "At a charge of +4, it has 6 O at 1.99 to 2.07 Å, and one Hf atom has moved 1.0 Å away from it. At a charge of +3, with one unpaired electron and 81% of the atoms' spin on two Hf, it has 6 O at 2.00 to 2.09 Å, and one Hf atom has moved 0.8 Å away from it. At a charge of 0, it has 7 O at 2.12 to 2.39 Å, and one O atom has moved 0.7 Å away from it.", "These energies put the crystal 20 meV per atom above its competing phases of other formulas, which is within the functional's error, so it is taken as level with them, which narrows the chemical potentials' range or fixes them. From its element at 0 K, whatever else that would form, it costs 0.57 eV less.", "At a charge of +3 the defect can capture a hole from the valence-band top, which frees 4.02 eV. The atoms then move, by 3.7 amu^½ Å in mass-weighted distance, and give 1.15 eV to phonons, so the emission peaks at 2.88 eV. Of that relaxation, 0.36 eV is the correction for the cell's size, mostly for the ions' polarisation beyond it. The motion and its forces are only those within the cell. By the forces that set off that motion, the phonons' mean energy is 65 meV, and so the Huang–Rhys factor is 18. That makes the band 0.64 eV wide at half its height in the cold, and 0.70 eV at 300 K. The two states' parabolas cross 1.8 eV up, which is the classical barrier to capture without light. Any error in HSE06's gap passes into these energies. Stiff modes rule the phonons' mean energy, so the Huang–Rhys factor is a lower bound. The hole is taken from its band's edge, though by this method it first traps itself in this crystal, by 0.54 eV, which would lower the zero-phonon line by as much. In our tests in GaN, this method's emission peaks were 0.15 to 0.9 eV too low.", "Where Hf has a partly filled d or f shell, its levels are less sure, since r²SCAN misplaces such a shell. No run was made at a negative charge, since the search stops where PBEsol shows no level of the defect's own for more electrons, so such a state isn't ruled out.", "O₂ is taken as no richer than at 1000 K and 1 bar, and all else is at 0 K. With the Fermi level less than 2.54 eV above the valence-band top its energy is below zero, so it would form until it had pushed the Fermi level back.", "The size correction reaches 1.6 eV, so the energy at a charge of +4 is less sure. Each charge's spin was chosen in PBEsol, at a k-point that splits degenerate levels, so a higher one may be the true one. Only its likeliest places were calculated, so a lower one may have been missed. Only the nearest neighbours are listed, so longer bonds may be left out. HSE06 often makes so wide a gap too narrow, by a few tenths of an eV or, in the widest, by over 2 eV, so levels may lie further from one edge or both than is given, and one just inside the true gap may be missed. The edges' error also passes into the formation energies of charged states, and of those with a shallow or localised carrier."]}, "run_times": {"this_property": ["Our DFT code, r²SCAN single point (12 atoms, 90 k-points): 11 s on 4 vCPUs (AMD EPYC).", "Our DFT code, HSE06 single point with band energies (12 atoms, 36 k-points, bands at 2 k-points): 37 s on 16 vCPUs (AMD EPYC).", "Our DFT code, r²SCAN single point with band energies (12 atoms, 128 k-points, bands at 4 k-points): 13 s on 4 vCPUs (AMD EPYC).", "Our DFT code, r²SCAN DFPT Γ-point phonons, permittivity and Born charges with their ground state (12 atoms, 90 k-points, 90-point k-mesh for the density and further k-points of its own for the field's response): 76 s on 16 vCPUs (Intel Xeon).", "pydefect, finite-size charge corrections, 15 runs: 2 to 4 s each on 4 vCPUs (AMD EPYC), summing to 40 s.", "Its runs, timed or not, include those on the perfect crystal, and any on an element, but not those behind its hull of competing phases."]}}